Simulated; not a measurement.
{"subject": "A step of wet etching: the Si–N bond of Si(CH₃)₂(NH₂)–NHSiH₃, attacked in water by H₃O⁺ (hydrolysis), with 3 further water molecules", "context": "The cluster is a free molecule that stands for one site of SiCN, with no lattice to hold it. The etchant is met in acid baths. Clusters and etchants are crossed systematically, so this needn't be a workable etch, and one step's rate isn't a film's etch rate.", "cluster_smiles": "C[Si:1](C)(N)[NH:2][SiH3]", "etchant_smiles": "[OH3+:3]", "numbered_atoms": "1 is the centre, 2 leaves it, and 3 or an atom like it attacks. Protons on N, O, S and halogens are free to move, so the names are of the starting forms.", "total_charge": 1, "method": {"search": "A learned potential (OrbMol-v2), with a correction for the solvent that we fitted to DFT, searched at random for the complexes, intermediates and saddles, with protons passing directly or by way of the other molecules. It kept only paths on which the named etchant breaks the named bond, though a water may bind the centre too, and which leave the cluster's other bonds whole. So an attack by another of the molecules, on another bond or on a capping group may be faster. Most of that search ran on a quicker network that we taught to copy the potential, which then refined the lowest. All structures are closed shells, so no path by way of radicals, or of the solid's own electrons and holes, was searched.", "structures_and_vibrations": "B3LYP-D4 in PySCF, in a C-PCM continuum of water with SMD's radii (but at least 2 Å for metals), then converged the lowest candidates, followed each saddle downhill to both its ends by relaxations in short steps, and gave the vibrations, by differences of its forces. Its basis is def2-SVP on H to F, and def2-TZVP on heavier atoms without the main groups' f functions, with diffuse functions on N, chalcogens and halogens. Every structure, vibration and energy here is from DFT or beyond. ", "energies": "Final energies are single points by PySCF, in the def2-TZVPD basis with density fitting, in SMD's continuum of water at 25 °C, with SMD18's radii for Br and I and at least 2 Å for each metal. Elements past Kr have def2's scalar-relativistic core potentials, and there is no other relativity, no spin–orbit coupling and no counterpoise correction. The second continuum is C-PCM, with 1.2 times the van der Waals radii (1.32 Å for H, and at least 2.4 Å for metals) and no surface tensions. The values in a vacuum are on the same structures. There most ions with two or more negative charges don't bind their last electrons, which only the basis holds in. CCSD(T) is a composite estimate of its basis limit in a vacuum, with ωB97M-V's solvation energy added: Hartree–Fock in quadruple zeta, MP2's correlation extrapolated from triple and quadruple zeta (both by PySCF), and Psi4's DLPNO-CCSD(T) less its local MP2 in triple zeta, with its normal cut-offs, but for a tight one on pairs and looser ones on triples. The bases are jun-cc-pV(n+d)Z for H, B to F and Al to Cl, cc-pwCVnZ for the d block, and aug-cc-pwCVnZ less its highest diffuse shell for the heavier p block, with core potentials from Cu on. The d block's outer cores and the heavier p block's d shells are correlated, and other cores are frozen. On 14 small reactions of ours, the local approximation was 0.014 eV (0.6% of their mean size) from canonical CCSD(T) on average, and at most 0.04 eV (3%), and bound every complex a little too weakly.", "charges_and_bond_orders": "Charges, Wiberg's bond orders (both in intrinsic atomic orbitals) and frontier levels are ωB97M-V's in SMD. Atoms are numbered by their lines in that point's own structure, and angles are in degrees.", "free_energies": "A free energy adds to each method's energy the zero-point and thermal terms of a rigid rotor and harmonic oscillator, with Grimme's free-rotor entropy for soft modes, at 1 mol/L. Each state is the lowest arrangement that was found for it, with no symmetry number or entropy of conformers, so values are for one bond. Changes of conformer and of hydrogen bonds, the moves of protons away from an intermediate's centre or within the reactants' and products' complexes, and a metal's uptake of water are all taken to be fast.", "barriers_and_rates": "The barrier is the largest rise in free energy along the path, from the separate reactants, their complex, or any intermediate that is reached before that rise's top. B3LYP-D4, with estimated thermal terms, judges which minima off the path are so reached. But where such a minimum seemed deep enough to raise the barrier, and its way in lay within about 30 kJ/mol of that top, ωB97M-V at 25 °C settles it for all methods. Every method's barrier is along the path that is lowest by ωB97M-V, which needn't be its own lowest. Rates are Eyring's, with no tunnelling or recrossing. The continuum is that of pure water at 25 °C at every temperature, which is a rough stand-in for a hot or concentrated bath, and its own entropy is counted in the energy. Bringing molecules together costs a gas's entropy here, so a barrier from the separate reactants probably grows too fast with temperature, by roughly 15 kJ/mol in 100 K, and these rates give no reliable activation energy."}, "known_errors": "These calculations missed their check against measurements, in every method. On 31 measured rates of molecules in water, ωB97M-V's barriers are 13 kJ/mol (17%) off on average, which is over a hundredfold in rate. It orders 49 of 53 clearly different pairs of molecules' rates rightly, but its differences are about as far off as the measured ones are large. Against 19 etch rates of Si, Ge and their compounds, each taken as one site's barrier, it's 27 kJ/mol (30%) off, and orders only 16 of 21 clear pairs rightly, so it doesn't predict selectivities. Its 22 activation energies are 30 kJ/mol (51%) too low on average. No molecule tested an oxidation, fluoride's attack on Si, or any bond of Si or Ge but Si–O, and nothing tested HfO₂, ZrO₂, a low-k film or any III–V compound but AlN. For Si–N bonds, ωB97M-V's barriers are 38 kJ/mol (40%) too low on average against six etch rates of silicon nitride, and they wrongly make it faster than silica in dilute HF. Water's own path also runs in such a bath, so a barrier above water's doesn't mean that this etchant slows the step. In our own tests, three new searches in place of the one, with an earlier and less thorough way of following them up, moved 102 barriers by 4 kJ/mol (6%) on average, 13 of them by over 10, and by at most 26. Converging and vibrating the structures again in a triple-zeta basis on every atom moved 21 smaller cases' barriers by 1.2 kJ/mol (1.4%) on average, and by at most 4. The forces leave out the grid's response. Adding it, on a finer grid, moved 34 structures' free energies by 0.3 kJ/mol on average (0.4% of a typical barrier), and by at most 3.", "separate_reactants": {"about": "The zero of every level is the cluster alone at 1 mol/L, and the etchant together with its waters at 1 mol/L, each in the continuum.", "cluster": {"centre": "Si2", "centre's_charge": 1.62, "centre's_neighbours": [{"atoms": "Si2–N5", "group": "NH(Si), which leaves", "length_ang": 1.748, "bond_order": 0.73, "charge": -1.2, "hydrogen_bonds_accepted": 0}, {"atoms": "Si2–C1", "group": "CH₃", "length_ang": 1.865, "bond_order": 0.81, "charge": -0.91, "angle_from_the_leaving_atom": 110}, {"atoms": "Si2–C3", "group": "CH₃", "length_ang": 1.864, "bond_order": 0.81, "charge": -0.91, "angle_from_the_leaving_atom": 109}, {"atoms": "Si2–N4", "group": "NH₂", "length_ang": 1.728, "bond_order": 0.83, "charge": -1.04, "hydrogen_bonds_accepted": 0, "angle_from_the_leaving_atom": 109}], "highest_filled_eV": -9.219, "lowest_empty_eV": 0.959, "imaginary_modes_counted_as_real_per_cm": ["16i"]}, "etchant_with_its_waters": {"molecules": "H₃O⁺ + 3 H₂O", "highest_filled_eV": -12.24, "imaginary_modes_counted_as_real_per_cm": ["30i"]}}, "mechanism": "associative: the centre takes a new group, and the bond breaks afterwards", "lowest_path_found": [{"point": "the reactants' complex", "molecules": "Si₂C₂H₁₃N₂⁺ + 4 H₂O", "free_energy_at_25_C_kJ_per_mol": {"ωB97M-V": -26.5, "PBE0-D3(BJ)": -30.3, "r²SCAN-D4": -25.3, "LC-ωPBE-D3(BJ)": -27.8, "ωB97M-V in C-PCM": -30.9}, "energy_without_thermal_terms_by_ωB97M-V_kJ_per_mol": -95.6, "centre": "Si2", "centre's_charge": 1.61, "centre's_neighbours": [{"atoms": "Si2–N5", "group": "NH(Si), which leaves", "length_ang": 1.709, "bond_order": 0.86, "charge": -1.18, "hydrogen_bonds_accepted": 0}, {"atoms": "Si2–C1", "group": "CH₃", "length_ang": 1.848, "bond_order": 0.86, "charge": -0.91, "angle_from_the_leaving_atom": 114}, {"atoms": "Si2–C3", "group": "CH₃", "length_ang": 1.848, "bond_order": 0.88, "charge": -0.91, "angle_from_the_leaving_atom": 111}, {"atoms": "Si2–N4", "group": "NH₃", "length_ang": 1.855, "bond_order": 0.57, "charge": -0.79, "hydrogen_bonds_accepted": 0, "angle_from_the_leaving_atom": 106}]}, {"point": "saddle 1", "what": "Between the two ends of its descents, Si2–O9 forms, H23 moves from O9 to O10 and H31 moves from O10 to O7.", "unstable_mode_per_cm": "364i", "that_mode_mostly_changes": ["O10–H31", "O7–H31"], "free_energy_at_25_C_kJ_per_mol": {"ωB97M-V": 20.5, "PBE0-D3(BJ)": 17.4, "r²SCAN-D4": 10.0, "LC-ωPBE-D3(BJ)": 20.3, "ωB97M-V in C-PCM": 23.5}, "energy_without_thermal_terms_by_ωB97M-V_kJ_per_mol": -55.9, "centre": "Si2", "centre's_charge": 1.58, "centre's_neighbours": [{"atoms": "Si2–N5", "group": "NH(Si), which leaves", "length_ang": 1.749, "bond_order": 0.78, "charge": -1.17, "hydrogen_bonds_accepted": 0}, {"atoms": "Si2–C1", "group": "CH₃", "length_ang": 1.884, "bond_order": 0.81, "charge": -0.9, "angle_from_the_leaving_atom": 119}, {"atoms": "Si2–C3", "group": "CH₃", "length_ang": 1.882, "bond_order": 0.81, "charge": -0.89, "angle_from_the_leaving_atom": 120}, {"atoms": "Si2–N4", "group": "NH₃", "length_ang": 2.175, "bond_order": 0.33, "charge": -0.77, "hydrogen_bonds_accepted": 0, "angle_from_the_leaving_atom": 86}, {"atoms": "Si2–O9", "group": "OH", "length_ang": 1.816, "bond_order": 0.51, "charge": -0.83, "hydrogen_bonds_accepted": 2, "angle_from_the_leaving_atom": 94}], "other_changing_bonds": [{"atoms": "O7–H31", "length_ang": 1.155, "bond_order": 0.47}, {"atoms": "O9–H23", "length_ang": 1.588, "bond_order": 0.16}, {"atoms": "O10–H31", "length_ang": 1.272, "bond_order": 0.36}]}, {"point": "intermediate 1", "what": "an adduct", "molecules": "Si₂C₂H₁₄N₂O + H₃O⁺ + 2 H₂O", "free_energy_at_25_C_kJ_per_mol": {"ωB97M-V": 14.1, "PBE0-D3(BJ)": 8.4, "r²SCAN-D4": 3.9, "LC-ωPBE-D3(BJ)": 11.7, "ωB97M-V in C-PCM": 14.5}, "energy_without_thermal_terms_by_ωB97M-V_kJ_per_mol": -61.2, "centre": "Si2", "centre's_charge": 1.59, "centre's_neighbours": [{"atoms": "Si2–N5", "group": "NH(Si), which leaves", "length_ang": 1.771, "bond_order": 0.73, "charge": -1.14, "hydrogen_bonds_accepted": 1}, {"atoms": "Si2–C1", "group": "CH₃", "length_ang": 1.88, "bond_order": 0.82, "charge": -0.89, "angle_from_the_leaving_atom": 118}, {"atoms": "Si2–C3", "group": "CH₃", "length_ang": 1.881, "bond_order": 0.82, "charge": -0.89, "angle_from_the_leaving_atom": 120}, {"atoms": "Si2–N4", "group": "NH₃", "length_ang": 2.218, "bond_order": 0.3, "charge": -0.78, "hydrogen_bonds_accepted": 0, "angle_from_the_leaving_atom": 85}, {"atoms": "Si2–O9", "group": "OH", "length_ang": 1.782, "bond_order": 0.54, "charge": -0.86, "hydrogen_bonds_accepted": 1, "angle_from_the_leaving_atom": 91}]}, {"point": "saddle 2", "what": "Between the two ends of its descents, H30 moves from O9 to N5.", "unstable_mode_per_cm": "602i", "that_mode_mostly_changes": ["N5–H30", "O9–H30"], "free_energy_at_25_C_kJ_per_mol": {"ωB97M-V": 14.2, "PBE0-D3(BJ)": 9.3, "r²SCAN-D4": 5.3, "LC-ωPBE-D3(BJ)": 11.5, "ωB97M-V in C-PCM": 12.9}, "energy_without_thermal_terms_by_ωB97M-V_kJ_per_mol": -58.6, "centre": "Si2", "centre's_charge": 1.58, "centre's_neighbours": [{"atoms": "Si2–N5", "group": "NH(Si), which leaves", "length_ang": 1.813, "bond_order": 0.67, "charge": -1.07, "hydrogen_bonds_accepted": 1}, {"atoms": "Si2–C1", "group": "CH₃", "length_ang": 1.876, "bond_order": 0.83, "charge": -0.89, "angle_from_the_leaving_atom": 118}, {"atoms": "Si2–C3", "group": "CH₃", "length_ang": 1.875, "bond_order": 0.84, "charge": -0.89, "angle_from_the_leaving_atom": 119}, {"atoms": "Si2–N4", "group": "NH₃", "length_ang": 2.201, "bond_order": 0.31, "charge": -0.78, "hydrogen_bonds_accepted": 0, "angle_from_the_leaving_atom": 84}, {"atoms": "Si2–O7", "group": "OH", "length_ang": 1.772, "bond_order": 0.56, "charge": -0.88, "hydrogen_bonds_accepted": 1, "angle_from_the_leaving_atom": 87}], "other_changing_bonds": [{"atoms": "N5–H30", "length_ang": 1.395, "bond_order": 0.34}, {"atoms": "O9–H30", "length_ang": 1.146, "bond_order": 0.5}], "other_imaginary_modes_counted_as_real_per_cm": ["8i"]}, {"point": "intermediate 2", "what": "an adduct", "molecules": "Si₂C₂H₁₅N₂O⁺ + 3 H₂O", "free_energy_at_25_C_kJ_per_mol": {"ωB97M-V": -41.4, "PBE0-D3(BJ)": -39.3, "r²SCAN-D4": -42.2, "LC-ωPBE-D3(BJ)": -41.3, "ωB97M-V in C-PCM": -44.1}, "energy_without_thermal_terms_by_ωB97M-V_kJ_per_mol": -125.7, "centre": "Si2", "centre's_charge": 1.6, "centre's_neighbours": [{"atoms": "Si2–N5", "group": "NH₂(Si), which leaves", "length_ang": 2.075, "bond_order": 0.38, "charge": -0.93, "hydrogen_bonds_accepted": 0}, {"atoms": "Si2–C1", "group": "CH₃", "length_ang": 1.87, "bond_order": 0.83, "charge": -0.9, "angle_from_the_leaving_atom": 93}, {"atoms": "Si2–C3", "group": "CH₃", "length_ang": 1.87, "bond_order": 0.83, "charge": -0.9, "angle_from_the_leaving_atom": 90}, {"atoms": "Si2–N4", "group": "NH₃", "length_ang": 2.023, "bond_order": 0.43, "charge": -0.76, "hydrogen_bonds_accepted": 0, "angle_from_the_leaving_atom": 174}, {"atoms": "Si2–O10", "group": "OH", "length_ang": 1.673, "bond_order": 0.73, "charge": -0.88, "hydrogen_bonds_accepted": 1, "angle_from_the_leaving_atom": 84}]}, {"point": "saddle 3", "what": "Between the two ends of its descents, Si2–N5 breaks.", "unstable_mode_per_cm": "69i", "that_mode_mostly_changes": ["Si2–N5"], "free_energy_at_25_C_kJ_per_mol": {"ωB97M-V": -31.2, "PBE0-D3(BJ)": -26.8, "r²SCAN-D4": -31.2, "LC-ωPBE-D3(BJ)": -26.8, "ωB97M-V in C-PCM": -35.0}, "energy_without_thermal_terms_by_ωB97M-V_kJ_per_mol": -106.0, "centre": "Si2", "centre's_charge": 1.66, "centre's_neighbours": [{"atoms": "Si2–N5", "group": "NH₂(Si), which leaves", "length_ang": 2.994, "bond_order": 0.06, "charge": -1.02, "hydrogen_bonds_accepted": 0}, {"atoms": "Si2–C1", "group": "CH₃", "length_ang": 1.847, "bond_order": 0.86, "charge": -0.91, "angle_from_the_leaving_atom": 83}, {"atoms": "Si2–C3", "group": "CH₃", "length_ang": 1.848, "bond_order": 0.87, "charge": -0.9, "angle_from_the_leaving_atom": 79}, {"atoms": "Si2–N4", "group": "NH₃", "length_ang": 1.89, "bond_order": 0.55, "charge": -0.77, "hydrogen_bonds_accepted": 0, "angle_from_the_leaving_atom": 174}, {"atoms": "Si2–O10", "group": "OH", "length_ang": 1.644, "bond_order": 0.79, "charge": -0.88, "hydrogen_bonds_accepted": 1, "angle_from_the_leaving_atom": 75}]}, {"point": "the products' complex", "molecules": "SiC₂H₁₀NO⁺ + SiH₅N + 3 H₂O", "free_energy_at_25_C_kJ_per_mol": {"ωB97M-V": -54.3, "PBE0-D3(BJ)": -60.2, "r²SCAN-D4": -59.8, "LC-ωPBE-D3(BJ)": -54.8, "ωB97M-V in C-PCM": -62.9}, "energy_without_thermal_terms_by_ωB97M-V_kJ_per_mol": -121.1, "centre": "Si2", "centre's_charge": 1.68, "centre's_neighbours": [{"atoms": "Si2–N5", "group": "NH₂(Si), which leaves", "length_ang": 3.725, "bond_order": 0, "charge": -0.99, "hydrogen_bonds_accepted": 1}, {"atoms": "Si2–C1", "group": "CH₃", "length_ang": 1.842, "bond_order": 0.87, "charge": -0.91}, {"atoms": "Si2–C3", "group": "CH₃", "length_ang": 1.845, "bond_order": 0.85, "charge": -0.92}, {"atoms": "Si2–N4", "group": "NH₃", "length_ang": 1.847, "bond_order": 0.57, "charge": -0.8, "hydrogen_bonds_accepted": 0}, {"atoms": "Si2–O7", "group": "OH", "length_ang": 1.639, "bond_order": 0.81, "charge": -0.89, "hydrogen_bonds_accepted": 1}]}], "barrier": {"at_25_C_kJ_per_mol": {"ωB97M-V": 47.1, "PBE0-D3(BJ)": 47.7, "r²SCAN-D4": 35.3, "LC-ωPBE-D3(BJ)": 48.1, "ωB97M-V in C-PCM": 54.4}, "range_over_the_methods_kJ_per_mol": 19.1, "that_range_as_percent_of_ωB97M-V's_barrier": 41, "by_ωB97M-V_it_runs": "from the reactants' complex to saddle 1", "its_parts_by_ωB97M-V_kJ_per_mol": {"energy_in_a_vacuum": 45.8, "the_continuum": -6.1, "zero_point_energy": -0.8, "thermal_enthalpy": -8.3, "minus_T_times_entropy": 16.5}, "the_same_rise_by_the_structures'_B3LYP-D4_kJ_per_mol": 64.1}, "rates": [{"celsius": 25, "barrier_by_ωB97M-V_kJ_per_mol": 47.1, "log10_of_the_rate_per_second_with_1_mol_per_L_of_etchant": {"ωB97M-V": 4.5, "PBE0-D3(BJ)": 4.4, "r²SCAN-D4": 6.6, "LC-ωPBE-D3(BJ)": 4.4, "ωB97M-V in C-PCM": 3.3}, "log10_of_the_dilute_rate_constant_from_the_separate_reactants_by_ωB97M-V_L_per_mol_s": 9.2}, {"celsius": 80, "barrier_by_ωB97M-V_kJ_per_mol": 49.9, "log10_of_the_rate_per_second_with_1_mol_per_L_of_etchant": {"ωB97M-V": 5.5, "PBE0-D3(BJ)": 5.4, "r²SCAN-D4": 7.2, "LC-ωPBE-D3(BJ)": 5.3, "ωB97M-V in C-PCM": 4.4}}, {"celsius": 160, "barrier_by_ωB97M-V_kJ_per_mol": 54.2, "log10_of_the_rate_per_second_with_1_mol_per_L_of_etchant": {"ωB97M-V": 6.4, "PBE0-D3(BJ)": 6.3, "r²SCAN-D4": 7.8, "LC-ωPBE-D3(BJ)": 6.3, "ωB97M-V in C-PCM": 5.5}}], "another_path": {"mechanism": "associative: the centre takes a new group, and the bond breaks afterwards", "points": ["the reactants' complex", {"point": "saddle 4", "what": "Between the two ends of its descents, Si2–O10 forms.", "unstable_mode_per_cm": "54i", "that_mode_mostly_changes": ["Si2–O10"], "free_energy_at_25_C_kJ_per_mol": {"ωB97M-V": 34.2, "PBE0-D3(BJ)": 35.8, "r²SCAN-D4": 37.9, "LC-ωPBE-D3(BJ)": 35.8, "ωB97M-V in C-PCM": 32.8}, "energy_without_thermal_terms_by_ωB97M-V_kJ_per_mol": -44.0, "centre": "Si2", "centre's_charge": 1.58, "centre's_neighbours": [{"atoms": "Si2–N5", "group": "NH₂(Si), which leaves", "length_ang": 1.929, "bond_order": 0.52, "charge": -0.92, "hydrogen_bonds_accepted": 0}, {"atoms": "Si2–C1", "group": "CH₃", "length_ang": 1.857, "bond_order": 0.85, "charge": -0.9, "angle_from_the_leaving_atom": 98}, {"atoms": "Si2–C3", "group": "CH₃", "length_ang": 1.857, "bond_order": 0.86, "charge": -0.89, "angle_from_the_leaving_atom": 100}, {"atoms": "Si2–N4", "group": "NH₂", "length_ang": 1.738, "bond_order": 0.82, "charge": -0.99, "hydrogen_bonds_accepted": 1, "angle_from_the_leaving_atom": 95}, {"atoms": "Si2–O10", "group": "OH₂", "length_ang": 2.531, "bond_order": 0.14, "charge": -0.77, "hydrogen_bonds_accepted": 0, "angle_from_the_leaving_atom": 174}]}, {"point": "intermediate 3", "what": "an adduct", "molecules": "Si₂C₂H₁₅N₂O⁺ + 3 H₂O", "free_energy_at_25_C_kJ_per_mol": {"ωB97M-V": 17.8, "PBE0-D3(BJ)": 19.3, "r²SCAN-D4": 19.3, "LC-ωPBE-D3(BJ)": 18.1, "ωB97M-V in C-PCM": 17.7}, "energy_without_thermal_terms_by_ωB97M-V_kJ_per_mol": -59.4, "centre": "Si2", "centre's_charge": 1.56, "centre's_neighbours": [{"atoms": "Si2–N5", "group": "NH₂(Si), which leaves", "length_ang": 2.097, "bond_order": 0.37, "charge": -0.94, "hydrogen_bonds_accepted": 0}, {"atoms": "Si2–C1", "group": "CH₃", "length_ang": 1.872, "bond_order": 0.84, "charge": -0.89, "angle_from_the_leaving_atom": 91}, {"atoms": "Si2–C3", "group": "CH₃", "length_ang": 1.869, "bond_order": 0.83, "charge": -0.9, "angle_from_the_leaving_atom": 90}, {"atoms": "Si2–N4", "group": "NH₂", "length_ang": 1.754, "bond_order": 0.79, "charge": -0.99, "hydrogen_bonds_accepted": 1, "angle_from_the_leaving_atom": 88}, {"atoms": "Si2–O7", "group": "OH₂", "length_ang": 1.947, "bond_order": 0.39, "charge": -0.72, "hydrogen_bonds_accepted": 0, "angle_from_the_leaving_atom": 176}], "imaginary_modes_counted_as_real_per_cm": ["23i"]}, {"point": "saddle 5", "what": "Between the two ends of its descents, Si2–N5 breaks.", "unstable_mode_per_cm": "67i", "that_mode_mostly_changes": ["Si2–N5"], "free_energy_at_25_C_kJ_per_mol": {"ωB97M-V": 24.6, "PBE0-D3(BJ)": 24.9, "r²SCAN-D4": 23.3, "LC-ωPBE-D3(BJ)": 27.1, "ωB97M-V in C-PCM": 23.8}, "energy_without_thermal_terms_by_ωB97M-V_kJ_per_mol": -47.3, "centre": "Si2", "centre's_charge": 1.61, "centre's_neighbours": [{"atoms": "Si2–N5", "group": "NH₂(Si), which leaves", "length_ang": 2.642, "bond_order": 0.14, "charge": -0.99, "hydrogen_bonds_accepted": 0}, {"atoms": "Si2–C1", "group": "CH₃", "length_ang": 1.859, "bond_order": 0.86, "charge": -0.89, "angle_from_the_leaving_atom": 82}, {"atoms": "Si2–C3", "group": "CH₃", "length_ang": 1.858, "bond_order": 0.85, "charge": -0.9, "angle_from_the_leaving_atom": 86}, {"atoms": "Si2–N4", "group": "NH₂", "length_ang": 1.743, "bond_order": 0.8, "charge": -0.99, "hydrogen_bonds_accepted": 1, "angle_from_the_leaving_atom": 82}, {"atoms": "Si2–O7", "group": "OH₂", "length_ang": 1.802, "bond_order": 0.52, "charge": -0.71, "hydrogen_bonds_accepted": 0, "angle_from_the_leaving_atom": 177}], "other_imaginary_modes_counted_as_real_per_cm": ["94i"]}, "the products' complex"], "barrier_at_25_C_kJ_per_mol": {"ωB97M-V": 60.8, "PBE0-D3(BJ)": 66.1, "r²SCAN-D4": 63.2, "LC-ωPBE-D3(BJ)": 63.6, "ωB97M-V in C-PCM": 63.7}}, "net_reaction": {"about": "That bond's reaction with the neutral reagent, between separate molecules in the continuum with no explicit water, each at 1 mol/L but for water, which is pure. Against eight measured equilibria, ωB97M-V's net reactions are 28 kJ/mol (109%) too favourable for the four in which HF replaces a borate's OH, and 6 (47%) off on average for the rest.", "smiles": "C[Si](C)(N)N[SiH3] + O >> C[Si](C)(N)O + N[SiH3]", "free_energy_at_25_C_kJ_per_mol": {"ωB97M-V": -42.0, "PBE0-D3(BJ)": -37.7, "r²SCAN-D4": -43.4, "LC-ωPBE-D3(BJ)": -37.1, "CCSD(T)": -40.1, "ωB97M-V in C-PCM": -45.1}, "energy_without_thermal_terms_by_ωB97M-V_kJ_per_mol": -28.7}, "other_saddles_or_held_points": {"about": "These are the structures' own B3LYP-D4 energies, with no thermal terms, above the reactants' complex. None is on the paths above.", "list": [{"between": ["the reactants' complex", "an adduct"], "is_a_saddle": false, "energy_kJ_per_mol": 34.4, "changing_bonds_ang": ["Si–O 3.37"]}, {"between": ["the reactants' complex", "intermediate 2"], "is_a_saddle": true, "energy_kJ_per_mol": 64.8, "changing_bonds_ang": ["N–H 1.69", "O–H 1.17", "O–H 1.03", "O–H 1.60", "O–H 1.26"]}]}, "starts_in_the_search": 11494, "series": ["Si–NHSiH₃, with NH₂ or CH₃ on the centre, in which what changes is the number of CH₃ groups on the centre", "Si(CH₃)₂(NH₂)–NHSiH₃ with each etchant"], "structures_ang": {"the separate cluster": ["C 0.897 -0.432 -1.919", "Si -0.226 0.006 -0.495", "C -1.504 1.267 -0.995", "N -1.025 -1.435 0.025", "N 0.718 0.642 0.831", "Si 0.964 -0.075 2.375", "H 0.323 -0.764 -2.800", "H 1.501 0.442 -2.215", "H 1.592 -1.239 -1.634", "H -2.058 0.946 -1.892", "H -2.231 1.432 -0.182", "H -1.025 2.236 -1.218", "H -0.502 -2.303 0.130", "H -1.777 -1.390 0.711", "H 1.195 1.532 0.678", "H 1.566 -1.434 2.292", "H 1.887 0.795 3.150", "H -0.295 -0.225 3.157"], "the reactants' complex": ["C -2.383 -1.389 -0.444", "Si -0.595 -1.087 -0.806", "C 0.203 -2.270 -1.981", "N 0.241 -1.381 0.823", "N -0.248 0.534 -1.223", "Si 0.857 1.180 -2.388", "O 2.771 -0.101 0.815", "O -1.331 0.080 2.780", "O 1.788 2.448 0.982", "O -0.948 2.268 1.145", "H -2.975 -1.320 -1.370", "H -2.532 -2.391 -0.010", "H -2.767 -0.642 0.268", "H 1.289 -2.094 -2.051", "H -0.230 -2.167 -2.988", "H 0.045 -3.307 -1.644", "H 0.299 -2.376 1.071", "H -0.269 -0.909 1.597", "H -0.642 1.237 -0.586", "H 2.283 0.910 -2.060", "H 0.603 0.590 -3.727", "H 0.654 2.647 -2.446", "H 1.216 -0.995 0.826", "H 2.449 0.834 0.875", "H 3.166 -0.168 -0.068", "H -1.015 0.168 3.693", "H -1.161 1.550 1.787", "H 2.116 2.933 1.754", "H 0.805 2.431 1.083", "H -2.239 -0.254 2.858", "H -1.451 3.042 1.438"], "saddle 1": ["C 2.251 0.942 -0.637", "Si 0.653 0.769 0.345", "C -0.973 1.344 -0.409", "N 0.946 2.861 0.863", "N 0.749 0.450 2.062", "Si 0.407 -1.010 2.911", "O -2.423 -2.047 -2.361", "O -0.083 -1.085 -2.788", "O 0.350 -0.972 -0.075", "O -1.919 -2.240 -0.002", "H 2.089 1.597 -1.510", "H 3.048 1.401 -0.029", "H 2.621 -0.025 -1.009", "H -1.586 0.511 -0.782", "H -0.782 2.028 -1.253", "H -1.570 1.900 0.331", "H 0.964 3.440 0.020", "H 0.198 3.233 1.456", "H 0.972 1.232 2.675", "H 1.269 -2.149 2.494", "H -1.002 -1.468 2.773", "H 0.658 -0.751 4.353", "H -1.036 -1.739 0.050", "H -1.525 -1.659 -2.669", "H -2.540 -1.766 0.575", "H 0.539 -1.701 -3.206", "H 0.170 -1.056 -1.829", "H 1.105 -1.565 0.060", "H -3.105 -1.377 -2.541", "H 1.829 3.035 1.353", "H -2.273 -2.137 -1.220"], "intermediate 1": ["C -0.019 -1.883 -0.377", "Si -0.448 -0.163 -1.002", "C -1.551 0.031 -2.514", "N 1.164 -0.527 -2.481", "N 0.568 1.188 -0.475", "Si -0.096 2.563 0.363", "O -1.507 -0.460 2.716", "O 2.288 0.002 1.434", "O -1.663 0.231 0.240", "O 0.793 -1.202 3.092", "H 1.056 -1.979 -0.156", "H -0.259 -2.631 -1.153", "H -0.581 -2.147 0.530", "H -1.238 0.911 -3.099", "H -1.468 -0.847 -3.176", "H -2.613 0.160 -2.255", "H 1.269 0.230 -3.161", "H 0.968 -1.375 -3.019", "H 1.346 1.441 -1.085", "H -0.332 2.297 1.802", "H 0.932 3.636 0.271", "H -1.348 3.100 -0.231", "H 0.841 -2.154 2.897", "H -1.601 -0.166 1.744", "H 1.418 -0.714 2.419", "H 2.782 0.723 1.855", "H 1.693 0.439 0.761", "H -2.538 0.499 -0.071", "H -1.687 0.326 3.256", "H 2.080 -0.665 -2.046", "H -0.248 -0.865 2.922"], "saddle 2": ["C 0.133 -1.659 -1.011", "Si 0.973 -0.475 0.177", "C 2.649 -0.902 0.901", "N 0.148 -1.772 1.752", "N -0.036 0.808 0.967", "Si 0.696 2.413 1.174", "O 1.478 0.764 -0.985", "O -3.591 -0.908 -0.528", "O -2.024 1.211 -0.561", "O -0.501 1.470 -2.671", "H -0.962 -1.543 -0.959", "H 0.362 -2.708 -0.763", "H 0.441 -1.472 -2.050", "H 2.770 -0.419 1.885", "H 2.756 -1.988 1.051", "H 3.475 -0.558 0.258", "H 0.406 -1.483 2.700", "H 0.500 -2.726 1.635", "H -0.474 0.514 1.843", "H 0.028 3.008 2.360", "H 2.149 2.340 1.438", "H 0.424 3.270 0.002", "H -1.582 1.329 -1.463", "H -0.393 2.393 -2.946", "H 2.317 0.587 -1.434", "H -4.508 -0.716 -0.785", "H -0.874 -1.836 1.728", "H -3.301 -1.604 -1.140", "H -2.619 0.400 -0.596", "H -1.150 1.004 0.150", "H 0.309 1.256 -2.129"], "intermediate 2": ["C 0.528 -2.603 0.868", "Si -0.128 -1.156 -0.120", "C -1.405 -1.446 -1.454", "N 1.409 -1.323 -1.424", "N -1.635 -0.771 1.254", "Si -1.121 -0.001 2.795", "O 2.482 1.628 -0.859", "O -1.219 2.580 -0.327", "O 0.978 3.858 -1.383", "O 0.353 0.405 0.242", "H 1.472 -2.323 1.364", "H -0.166 -2.968 1.639", "H 0.752 -3.443 0.190", "H -1.831 -0.480 -1.773", "H -0.991 -1.943 -2.344", "H -2.236 -2.063 -1.075", "H 2.328 -1.215 -0.982", "H 1.409 -2.240 -1.880", "H -2.132 -1.652 1.426", "H -1.126 1.460 2.600", "H 0.217 -0.510 3.153", "H -2.096 -0.379 3.845", "H -2.324 -0.169 0.786", "H 1.366 -0.624 -2.174", "H 2.031 2.482 -1.080", "H -1.515 2.970 0.509", "H 0.128 3.482 -1.041", "H 3.176 1.863 -0.223", "H 0.822 4.028 -2.324", "H -0.715 1.771 -0.065", "H 1.188 0.781 -0.143"], "saddle 3": ["C 0.493 -2.357 0.906", "Si -0.055 -0.946 -0.152", "C -1.675 -1.081 -1.033", "N 1.169 -1.084 -1.586", "N -1.962 -0.441 2.099", "Si -1.070 0.392 3.327", "O 2.734 1.510 -0.236", "O -0.743 2.589 -1.264", "O 1.404 1.594 -2.665", "O 0.300 0.573 0.368", "H 0.488 -3.282 0.305", "H 1.521 -2.189 1.266", "H -0.162 -2.505 1.775", "H -1.985 -0.098 -1.422", "H -1.580 -1.772 -1.886", "H -2.464 -1.459 -0.370", "H 0.954 -1.865 -2.217", "H 1.195 -0.215 -2.159", "H -2.296 -1.382 2.305", "H -0.911 1.803 2.905", "H 0.257 -0.248 3.499", "H -1.725 0.389 4.668", "H -2.710 0.082 1.644", "H 2.134 -1.233 -1.262", "H 2.454 1.682 -1.165", "H -1.614 2.325 -1.597", "H 1.597 1.965 -3.538", "H 2.947 2.380 0.135", "H 0.590 2.049 -2.338", "H -0.516 1.910 -0.588", "H 1.233 0.913 0.276"], "the products' complex": ["C 0.349 -0.368 -3.023", "Si 0.420 -0.558 -1.192", "C 1.559 -1.855 -0.539", "N -1.267 -1.103 -0.674", "N 0.749 0.959 2.194", "Si 2.357 0.740 2.842", "O 0.613 0.908 -0.486", "O -3.113 0.967 -1.314", "O -1.180 -1.409 2.184", "O -1.141 2.880 -1.289", "H 1.328 -0.042 -3.411", "H -0.406 0.381 -3.310", "H 0.091 -1.326 -3.503", "H 1.320 -2.837 -0.980", "H 1.476 -1.936 0.556", "H 2.604 -1.610 -0.790", "H -1.318 -1.248 0.358", "H -1.548 -1.990 -1.110", "H 0.094 0.187 2.378", "H 3.188 1.881 2.389", "H 2.406 0.679 4.328", "H 2.888 -0.530 2.297", "H -1.237 3.540 -0.586", "H -0.447 2.257 -0.968", "H 0.705 0.959 0.531", "H 0.288 1.831 2.467", "H -1.997 -0.393 -0.926", "H -3.472 0.906 -2.212", "H -0.807 -2.258 2.469", "H -2.479 1.727 -1.341", "H -2.022 -1.338 2.662"], "saddle 4": ["C 2.648 1.482 -0.227", "Si 1.029 0.653 0.146", "C -0.504 1.420 -0.569", "N 0.985 -1.046 0.511", "N 0.856 1.232 1.978", "Si -0.529 0.619 3.004", "O -1.540 -2.262 0.869", "O -3.061 -1.418 -1.221", "O -1.203 -1.057 -3.185", "O 1.214 -0.366 -2.163", "H 2.546 2.570 -0.077", "H 3.429 1.116 0.459", "H 2.984 1.307 -1.258", "H -0.304 1.801 -1.581", "H -1.320 0.686 -0.634", "H -0.849 2.264 0.049", "H 1.268 -1.644 -0.265", "H 0.824 2.262 1.956", "H 1.741 1.026 2.466", "H -1.727 0.627 2.147", "H -0.144 -0.733 3.441", "H -0.654 1.554 4.140", "H -1.368 -3.214 0.812", "H -0.649 -1.832 0.756", "H 1.510 -1.339 1.338", "H -3.454 -0.572 -0.957", "H -2.538 -1.717 -0.432", "H -1.892 -1.191 -2.483", "H -1.190 -1.883 -3.691", "H 0.335 -0.635 -2.538", "H 1.558 0.291 -2.787"], "intermediate 3": ["C -1.581 -1.076 -0.450", "Si 0.073 -0.227 -0.672", "C 1.134 -0.701 -2.137", "N 0.593 1.010 0.457", "N -0.811 1.299 -1.806", "Si -1.988 2.431 -1.051", "O 0.888 -1.569 0.480", "O -1.149 0.917 2.670", "O 3.528 -1.365 0.745", "O -0.215 -1.646 2.875", "H -2.300 -0.832 -1.246", "H -1.441 -2.167 -0.442", "H -2.036 -0.793 0.512", "H 0.494 -0.963 -2.996", "H 1.786 -1.560 -1.924", "H 1.767 0.147 -2.444", "H -0.048 1.835 -2.239", "H 0.734 1.958 0.112", "H -1.255 0.809 -2.592", "H -2.896 1.645 -0.196", "H -2.745 3.119 -2.121", "H -1.203 3.402 -0.264", "H -0.957 -2.268 2.918", "H 0.486 -1.647 1.402", "H 1.881 -1.518 0.586", "H -0.819 1.525 3.348", "H 1.392 0.768 1.043", "H -0.566 1.068 1.876", "H 3.875 -0.683 0.147", "H 4.002 -2.174 0.496", "H -0.624 -0.744 2.916"], "saddle 5": ["C -0.120 1.228 1.436", "Si 0.142 -0.382 0.545", "C 0.175 -1.957 1.529", "N -0.278 -0.432 -1.146", "N -2.484 -0.514 0.802", "Si -3.519 0.717 0.108", "O 1.918 -0.232 0.283", "O 2.608 1.927 -0.890", "O 0.215 2.154 -2.138", "O 3.240 -2.241 -0.671", "H -0.539 1.989 0.761", "H 0.838 1.606 1.823", "H -0.809 1.109 2.285", "H -0.820 -2.384 1.708", "H 0.652 -1.768 2.505", "H 0.782 -2.709 0.999", "H -1.217 -0.733 -1.399", "H 0.387 -0.938 -1.734", "H -2.528 -0.559 1.823", "H -4.969 0.471 0.331", "H -3.268 0.743 -1.352", "H -3.159 2.016 0.718", "H 2.250 0.640 -0.163", "H -2.674 -1.459 0.458", "H 2.432 -1.021 -0.106", "H 1.781 2.145 -1.400", "H 2.737 2.661 -0.270", "H -0.050 1.237 -1.848", "H 0.242 2.119 -3.107", "H 3.098 -2.363 -1.624", "H 2.934 -3.069 -0.265"]}, "run_times": ["search by a learned potential (OrbMol-v2) plus a model of solvation (31 atoms): 975 s on 32 vCPUs (AMD EPYC).", "convergence of saddles, with the descents to their ends, by B3LYP-D4 in C-PCM water, in PySCF, 14 runs (31 atoms): 101 to 736 s each on 8 vCPUs (AMD EPYC).", "relaxation of the lowest candidates by B3LYP-D4 in C-PCM water, in PySCF, 5 runs (31 atoms): 414 to 579 s each on 8 vCPUs (AMD EPYC).", "vibrations by B3LYP-D4 in C-PCM water, in PySCF, 11 runs (18 to 31 atoms): 185 to 1,372 s each on 16 vCPUs (AMD EPYC, Intel Xeon).", "search by a learned potential (OrbMol-v2) plus a model of solvation, 3 runs (13 to 18 atoms): 129 to 310 s each on 16 vCPUs (AMD EPYC).", "relaxation of the lowest candidates by B3LYP-D4 in C-PCM water, in PySCF, 5 runs (3 to 18 atoms): 17 to 353 s each on 4 vCPUs (AMD EPYC, Intel Xeon).", "vibrations by B3LYP-D4 in C-PCM water, in PySCF, 4 runs (3 to 14 atoms): 7 to 254 s each on 4 vCPUs (AMD EPYC, Intel Xeon).", "search by a learned potential (OrbMol-v2) plus a model of solvation, 2 runs (3 to 7 atoms): 10 to 22 s each on 4 vCPUs (AMD EPYC).", "def2-TZVPD single points in PySCF, in four functionals in SMD water, and in ωB97M-V also in C-PCM and a vacuum, 15 runs (3 to 31 atoms): 18 to 961 s each on 4 vCPUs (AMD EPYC, Intel Xeon)."]}